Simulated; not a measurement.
{"formula": "CsCa(N3)3·H2O", "space_group": "P-1", "property": "electric field gradients and quadrupole couplings", "method": {"name": "r²SCAN", "program": "dft", "known_error": "In our tests on 74 crystals, 83 quadrupole couplings of various elements lay typically 10% from the measured ones, and within 25% four times in five, though small ones can be far off."}, "notes": ["The gradients are for atoms at rest. Vzz is the tensor's principal value of largest size. A coupling is the size of eQVzz/h, for the isotope's tabulated quadrupole moment Q (Stone, IAEA, INDC(NDS)-0833, 2021). A site's number counts its element's sites in the structure's order.", "Our tests had no ²H, and no ¹⁴N in a molecule. Where water or a CH₃, NH₃ or NH₄ group turns, a measured coupling is an average, and can be far smaller.", "The remaining notes are on the crystal's structure and ground state.", "r²SCAN makes azides too stable beside N₂. So an azide can seem stable though the real one would release energy by giving off N₂.", "The gap in r²SCAN is typically 20 to 30% too narrow, by our tests."], "values": {"sites": {"Cs": {"Vzz_1e21_V_per_m2": 3.82, "asymmetry": 0.54, "isotope": "133Cs", "quadrupole_coupling_size_MHz": 0.317, "highest_NQR_line_MHz": 0.066}, "Ca": {"Vzz_1e21_V_per_m2": 1.13, "asymmetry": 0.65, "isotope": "43Ca", "quadrupole_coupling_size_MHz": 1.12, "highest_NQR_line_MHz": 0.229}, "O": {"Vzz_1e21_V_per_m2": -13.9, "asymmetry": 0.78, "isotope": "17O", "quadrupole_coupling_size_MHz": 8.61, "highest_NQR_line_MHz": 2.36}, "N1": {"Vzz_1e21_V_per_m2": 3.07, "asymmetry": 0.26, "Vzz_axis": "towards a neighbouring N", "isotope": "14N", "quadrupole_coupling_size_MHz": 1.52, "highest_NQR_line_MHz": 1.24}, "N2": {"Vzz_1e21_V_per_m2": -1.25, "asymmetry": 0.2, "Vzz_axis": "towards a neighbouring N", "isotope": "14N", "quadrupole_coupling_size_MHz": 0.617, "highest_NQR_line_MHz": 0.494}, "N3": {"Vzz_1e21_V_per_m2": 3.4, "asymmetry": 0.06, "Vzz_axis": "towards a neighbouring N", "isotope": "14N", "quadrupole_coupling_size_MHz": 1.68, "highest_NQR_line_MHz": 1.29}, "N4": {"Vzz_1e21_V_per_m2": -1.28, "asymmetry": 0.19, "Vzz_axis": "towards a neighbouring N", "isotope": "14N", "quadrupole_coupling_size_MHz": 0.631, "highest_NQR_line_MHz": 0.503}, "N5": {"Vzz_1e21_V_per_m2": 4.97, "asymmetry": 0.11, "Vzz_axis": "towards a neighbouring N", "isotope": "14N", "quadrupole_coupling_size_MHz": 2.46, "highest_NQR_line_MHz": 1.91}, "N6": {"Vzz_1e21_V_per_m2": 4.83, "asymmetry": 0.12, "Vzz_axis": "towards a neighbouring N", "isotope": "14N", "quadrupole_coupling_size_MHz": 2.39, "highest_NQR_line_MHz": 1.86}, "N7": {"Vzz_1e21_V_per_m2": 5.34, "asymmetry": 0.2, "Vzz_axis": "towards a neighbouring N", "isotope": "14N", "quadrupole_coupling_size_MHz": 2.64, "highest_NQR_line_MHz": 2.11}, "N8": {"Vzz_1e21_V_per_m2": -1.34, "asymmetry": 0.64, "Vzz_axis": "towards a neighbouring N", "isotope": "14N", "quadrupole_coupling_size_MHz": 0.662, "highest_NQR_line_MHz": 0.602}, "N9": {"Vzz_1e21_V_per_m2": 3.76, "asymmetry": 0.2, "Vzz_axis": "towards a neighbouring N", "isotope": "14N", "quadrupole_coupling_size_MHz": 1.86, "highest_NQR_line_MHz": 1.49}, "H1": {"Vzz_1e21_V_per_m2": 3.68, "asymmetry": 0.13, "isotope": "2H", "quadrupole_coupling_size_MHz": 0.255, "highest_NQR_line_MHz": 0.199}, "H2": {"Vzz_1e21_V_per_m2": 3.61, "asymmetry": 0.13, "isotope": "2H", "quadrupole_coupling_size_MHz": 0.249, "highest_NQR_line_MHz": 0.195}}}, "structure": {"cell": {"a": 6.835, "b": 7.569, "c": 8.793, "alpha": 71.24, "beta": 82.72, "gamma": 80.39}, "sites": [["Cs", "2i", 0.2424, 0.1806, 0.0956], ["Ca", "2i", 0.3097, 0.1871, 0.6], ["O", "2i", 0.1075, 0.4019, 0.7208], ["N", "2i", 0.0408, 0.8172, 0.4472], ["N", "2i", 0.1852, 0.8664, 0.4661], ["N", "2i", 0.2297, 0.6192, 0.893], ["N", "2i", 0.2559, 0.7743, 0.8705], ["N", "2i", 0.2799, 0.9313, 0.8504], ["N", "2i", 0.3077, 0.436, 0.3387], ["N", "2i", 0.3326, 0.9187, 0.4826], ["N", "2i", 0.3905, 0.5704, 0.2908], ["N", "2i", 0.4709, 0.7044, 0.2421], ["H", "2i", 0.026, 0.5419, 0.3113], ["H", "2i", 0.1565, 0.4909, 0.7612]], "relaxed_in": "r²SCAN", "starting_structure": "a measured one from the Crystallography Open Database"}, "ground_state": {"method": "r²SCAN", "program": "dft", "energy_above_hull_meV_per_atom": 206, "magnetic_order": "none"}, "notes_on_the_results": {"notes": ["By Löwdin's projections, N5's p orbital along the axis of Vzz holds 1.17 electrons, and the two across it 1.36 each on average; N6's p orbital along the axis of Vzz holds 1.17 electrons, and the two across it 1.36 each on average; N7's p orbital along the axis of Vzz holds 1.16 electrons, and the two across it 1.37 each on average. These counts move charge from anions to cations, so they compare only between sites with like neighbours, and to about 0.03 electron. In our tests such counts followed large changes of a gradient, but not always those of about 10%."]}, "run_times": {"this_property": ["r²SCAN single point with electric field gradients (28 atoms, 100 k-points): 15 s on 16 vCPUs (AMD EPYC).", "r²SCAN single point (28 atoms, 100 k-points): 21 s on 16 vCPUs (AMD EPYC).", "Together these used 9.6 vCPU-minutes."]}}